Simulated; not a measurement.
{"formula": "K2BiF5", "space_group": "Pnma", "property": "electric field gradients and quadrupole couplings", "method": {"name": "r²SCAN", "program": "dft", "known_error": "In our tests on 74 crystals, 83 quadrupole couplings of various elements lay typically 10% from the measured ones, and within 25% four times in five, though small ones can be far off."}, "notes": ["The gradients are for atoms at rest. Vzz is the tensor's principal value of largest size. A coupling is the size of eQVzz/h, for the isotope's tabulated quadrupole moment Q (Stone, IAEA, INDC(NDS)-0833, 2021, and for Bi arXiv:2503.19488). A site's number counts its element's sites in the structure's order. The gradients are calculated with harder PAW data than usual, which can change the gradients at elements other than Bi by about a tenth.", "Spin–orbit coupling is left out, which can move the gradients at and beside Bi. In our tests it moved some heavy elements' by next to nothing, and Bi's in Bi₂Se₃ by over half.", "The remaining notes are on the crystal's structure and ground state.", "Without spin–orbit coupling, the gap in r²SCAN of a compound of Pb, Bi or Po can be far wider than the real one, as it is in PbTe and Bi₂Te₃.", "With spin–orbit coupling a gap in r²SCAN is usually too narrow, so it needn't be nearer the real one than the gap without."], "caution": "Some of these results are doubtful; see the notes after them.", "values": {"sites": {"K": {"Vzz_1e21_V_per_m2": 1.39, "asymmetry": 0.81, "isotope": "39K", "quadrupole_coupling_size_MHz": 2.02, "highest_NQR_line_MHz": 1.12}, "Bi": {"Vzz_1e21_V_per_m2": -10.4, "asymmetry": 0.77, "Vzz_axis": "at 45° to its shortest bond (to F)", "isotope": "209Bi", "quadrupole_coupling_size_MHz": 106, "highest_NQR_line_MHz": 16.7}, "F1": {"Vzz_1e21_V_per_m2": 6.01, "asymmetry": 0.24}, "F2": {"Vzz_1e21_V_per_m2": 7.59, "asymmetry": 0.05}, "F3": {"Vzz_1e21_V_per_m2": 4.15, "asymmetry": 0.34}, "F4": {"Vzz_1e21_V_per_m2": 4.13, "asymmetry": 0.03}}}, "structure": {"cell": {"a": 11.195, "b": 7.514, "c": 6.617}, "sites": [["K", "8d", 0.1689, 0.0022, 0.0078], ["Bi", "4c", 0.044, 0.25, 0.5682], ["F", "4c", 0.1713, 0.25, 0.3143], ["F", "4c", 0.2189, 0.25, 0.7256], ["F", "4c", 0.4933, 0.25, 0.5967], ["F", "8d", 0.0951, 0.5414, 0.6176]], "relaxed_in": "r²SCAN", "starting_structure": "a calculated one from the Materials Project"}, "ground_state": {"method": "r²SCAN", "program": "dft", "energy_above_hull_meV_per_atom": 0, "magnetic_order": "none"}, "notes_on_the_results": {"notes": ["By Löwdin's projections, Bi's p orbital along the axis of Vzz holds 0.46 electrons, and the two across it 0.43 each on average. These counts move charge from anions to cations, so they compare only between sites with like neighbours, and to about 0.03 electron. In our tests an imbalance of under 0.2 electron followed the gradient poorly.", "Where the asymmetry is near 1, Vzz's sign and axis say little.", "The remaining notes are on the crystal's structure and ground state.", "Learned potentials relaxed some other structures of this formula and put them higher, and DFT didn't calculate them, so one may still be lower.", "The ground state's band edges weren't searched for again with spin–orbit coupling, so its gap with that may be too wide."]}, "run_times": {"this_property": ["r²SCAN single point with electric field gradients (32 atoms, 72 k-points, 800 eV cutoff): 36 s on 16 vCPUs (AMD EPYC).", "r²SCAN single point (32 atoms, 72 k-points): 21 s on 16 vCPUs (AMD EPYC).", "Together these used 15 vCPU-minutes."]}}